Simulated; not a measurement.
{"formula": "Sr2SmCu2GaO7", "space_group": "Ima2", "property": "spontaneous polarisation and its reversal", "method": {"name": "r²SCAN, by the Berry phase along a path from a relaxed non-polar structure, at 0 K", "program": "Our DFT code, with our own scripts for that structure, the path, the branch and the barrier", "known_error": "In our tests on 22 ferroelectric phases, the polarisation at 0 K was typically 28% from the one measured at finite temperature and usually too high, by half or more in all five with barriers under 5 meV per atom. At worst it was 6.6 times the measured one in SrBi₂Ta₂O₉ and 3.5 times in Sn₂P₂S₆, or 1.9 and 2.3 times other published values, which we took up only after seeing those misses. No measurement tests the barrier or the field."}, "notes": ["The polarisation is the change from the reference, a non-polar structure halfway to the reversed crystal, on the one branch that the Berry phase follows over 6 points of a path from there to the crystal, which are interpolated and not relaxed. It is the charge that this route carries, and one that moves other atoms, or turns whole molecules, can give another size or the opposite sign.", "The reference was relaxed with its symmetry held, and is given with its own axes, origin and order of sites.", "The shifts of the crystal's sites run from the reference to the crystal, and are measured from the mean of the O atoms.", "The reference is the top of the path. Another route could be easier.", "The ideal field comes from the path's steepest slope of the energy against the polarisation, with the whole crystal turning over at once. Real crystals switch at far lower fields, by moving the walls between domains, if they don't break down first.", "References were sought only in the crystal's primitive cell. An antipolar order that needs a larger cell wasn't tried, and could lie far lower, even below the crystal.", "The tests that give the known error had no compound of Sm.", "The remaining notes are on the crystal's structure and ground state.", "Sm is calculated as trivalent, with its 4f electrons held in the core, so their moment and levels are left out. Its PAW file is pslibrary's, regenerated with an added f projector that was set by agreement with VASP.", "Sm's empty 4f level may really lie below the conduction band, and narrow the gap.", "r²SCAN can choose the wrong magnetic order, or give one to a crystal that really has none."], "caution": "The crystal's structure or ground state is in some doubt; see the notes after the results.", "structure": {"cell": {"a": 22.964, "b": 5.505, "c": 5.402}, "sites": [["Sr", "8c", 0.1517, 0.0165, 0], ["Sm", "4a", 0, 0, 0.003], ["Cu", "8c", 0.0737, 0.5009, 0.0033], ["Ga", "4b", 0.25, 0.5702, 0.9622], ["O", "4b", 0.25, 0.6208, 0.6146], ["O", "8c", 0.0644, 0.248, 0.2516], ["O", "8c", 0.0668, 0.7508, 0.7543], ["O", "8c", 0.1767, 0.0442, 0.5261]], "relaxed_in": "r²SCAN", "starting_structure": "a calculated one from the Materials Project"}, "values": {"spontaneous_polarisation_μC_per_cm2": 23.1, "switching_barrier_upper_bound_meV_per_atom": 43.9, "polar_well_depth_upper_bound_meV_per_atom": 43.9, "ideal_switching_field_upper_bound_MV_per_cm": 36.3, "its_components_along_the_axes_μC_per_cm2": {"c": -23.1}, "quanta_between_branches_μC_per_cm2": {"c": 25.3}, "shifts_along_the_polarisation_Å": {"Sr": 0.14, "Sm": 0.12, "Cu": 0.12, "Ga": 0.34, "O1": -0.48, "O2": 0.13, "O3": 0.11, "O4": 0.0}, "reference_band_gap_eV": 0.41, "reference_energy_above_the_crystal_meV_per_atom": 43.9, "reference_structure": {"space_group": "Imma", "cell": {"a": 5.358, "b": 23.151, "c": 5.517}, "sites": [["Sr", "8h", 0, 0.1512, 0.0169], ["Sm", "4a", 0, 0, 0], ["Cu", "8h", 0, 0.0728, 0.5011], ["Ga", "4e", 0, 0.25, 0.5711], ["O", "4e", 0, 0.25, 0.9018], ["O", "8g", 0.25, 0.0642, 0.25], ["O", "8g", 0.25, 0.566, 0.25], ["O", "8h", 0, 0.1763, 0.4622]]}}, "ground_state": {"method": "r²SCAN", "program": "our DFT code", "energy_above_hull_meV_per_atom": 0, "magnetic_order_without_4f_moments": "antiferromagnetic"}, "notes_on_the_results": {"notes": ["The path has a gap at every point that was calculated.", "Another reference, in space group P4/mmm, lies 129 meV per atom above the crystal. Its unrelaxed path's barrier is 129 meV per atom. It gives the same polarisation.", "The remaining notes are on the crystal's structure and ground state.", "Without a U, the gap in r²SCAN of a compound with moments on an open d shell can be several times too narrow."]}, "run_times": {"this_property": ["Our DFT code, r²SCAN relaxation, 2 runs (26 atoms, 64 k-points, spin-polarised, 7 steps): 42 to 46 s each on 16 vCPUs (AMD EPYC).", "Our DFT code, r²SCAN single point, 2 runs (26 atoms, 147 k-points, spin-polarised): 17 to 37 s each on 16 vCPUs (AMD EPYC).", "Our DFT code, r²SCAN single point with band energies, 12 runs (26 atoms, 147 k-points, spin-polarised): from 19 s (bands at 10 k-points) to 93 s (bands at 95 k-points) on 16 vCPUs (AMD EPYC), summing to 8.8 min.", "Our DFT code, r²SCAN single point with Berry-phase polarisation, 12 runs (26 atoms, 5×5×5 k-mesh, spin-polarised): 18 to 61 s each on 16 vCPUs (AMD EPYC), summing to 9.6 min.", "Together these used 5.5 vCPU-hours."]}}